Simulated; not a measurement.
{"material": "amorphous Sb₁₃P₁₁Te₇₆", "family": "selector and phase-change alloys", "design": {"base": "Te", "second": "Sb", "second_percent": 13, "third": "P", "third_percent": 11, "fourth": null, "fourth_percent": 0}, "nominal_atomic_percent": {"P": 11.0, "Sb": 13.0, "Te": 76.0}, "method": "One cell of this glass, which learned potentials quenched from the melt and DFT then relaxed. One cell's values scatter about the glass's. The melts were cooled under a load, which was chosen to bring six trial glasses near their measured densities. So fast a quench leaves more disorder than a real glass has, and the composition may really crystallise or unmix. VASP then calculated the cells in r²SCAN+rVV10 at one k-point, without spin. A cell counts as relaxed if no force is over 0.15 eV/Å. A learned potential proposes how the ions follow a strain or a field, and directions in which it slides are pinned. That can leave one cell's modulus a fifth too high. The moduli are Voigt's averages, an upper bound. Neighbours are counted within 0.4 Å of the sum of their covalent radii but not across four-membered rings, and their means are over the atoms. The mean bond length averages each kind of bond's median. The formation energy is from the elements' crystals and molecules, whose runs had their own cutoff and k-meshes, with no correction. The electrons' responses are plain r²SCAN's. The spectrum is of independent electrons on a finer mesh, with the empty bands raised by HSE06's shift. Tauc's line is fitted where α is 100,000 to 400,000 per cm. The index is at 1550 nm, from that spectrum alone. The index leaves out the defects' absorption, below the Tauc gap or under 0.25 eV in r²SCAN. A nearly gapless cell's index can be a fifth from the others'.", "check_against_measurements": {"summary": "Against measurements on chalcogenide films and glasses, this method's mean error, and its root-mean-square error in a change, were: density 3% low and 4% (32 cases, and 1 with no value); Young's modulus 14% low and 20% (32 cases); index 7% high and 11% (18 cases); dielectric constant κ 4% high and 24% (8 cases, and 2 with no value); Tauc gap 22% low and 29% (27 cases). Over amorphous materials of all sorts, they were 1% high and 2% for 50 bond lengths, and 1% high and 13% for 53 coordination numbers. Between like materials the Tauc gap did no better than predicting no change. There were too few cases to judge dielectric constant κ. No formation energy or thermal conductivity was compared.", "properties": {"density": {"bar": "met", "least_change_taken_as_resolved": "10%"}, "Young's modulus": {"bar": "missed, with an error in a change of 20%, against a bar of 13% and 44% for predicting no change", "least_change_taken_as_resolved": "22%"}, "refractive index": {"bar": "missed, with an error in a change of 11%, against a bar of 3.5% and 22% for predicting no change", "least_change_taken_as_resolved": "13%"}, "mean bond length": {"bar": "missed, with an error in a change of 2.7% among films, against a bar of 2% and 22% for predicting no change", "least_change_taken_as_resolved": "4%"}, "mean coordination number": {"bar": "missed, with an error in a change of 13% (15% among films), against a bar of 10% and 69% for predicting no change", "least_change_taken_as_resolved": "17%"}}, "failed": {"Tauc gap, between like materials": "an error in a change of 29%, against a bar of 9% and 24% for predicting no change"}}, "atoms_in_the_cell": {"P": 11, "Sb": 13, "Te": 76}, "density_g_per_cm3": 5.57, "youngs_modulus_gpa": 19.671, "mean_coordination": 2.38, "mean_bond_length_angstrom": 2.785, "formation_energy_ev_per_atom": 0.093, "refractive_index": 5.079, "tauc_gap_ev": 0.534, "bulk_modulus_gpa": 16.49, "shear_modulus_gpa": 7.559, "hse06_gap_between_levels_at_gamma_ev": 0.449, "failures": ["It gave no response to a field. Its gap in r²SCAN is under 0.25 eV, which is too narrow for a finite field."], "structure_from_the_learned_potential": {"cubic_cell_side_angstrom": 14.848, "positions_angstrom": {"P": [[7.179, 0.849, 12.015], [6.877, 2.04, 8.769], [8.1, 2.889, 11.851], [4.781, 2.8, 11.258], [4.602, 5.407, 9.173], [3.678, 3.384, 9.432], [5.705, 0.996, 10.336], [8.936, 0.401, 10.732], [8.826, 2.427, 9.784], [5.501, 9.895, 2.797], [6.493, 4.239, 11.195]], "Sb": [[9.1, 14.774, 14.435], [14.722, 14.723, 6.922], [13.512, 0.42, 1.843], [1.863, 10.579, 11.826], [4.264, 8.577, 6.641], [8.181, 7.281, 4.703], [5.54, 1.121, 3.157], [7.729, 0.41, 6.858], [9.813, 5.439, 9.332], [0.693, 3.613, 0.16], [9.263, 8.09, 14.569], [12.688, 12.409, 11.06], [9.501, 0.38, 3.339]], "Te": [[12.23, 9.757, 2.37], [0.836, 5.91, 1.751], [7.234, 13.77, 2.461], [1.026, 9.61, 3.632], [0.067, 12.801, 2.819], [12.233, 3.967, 10.221], [3.767, 3.769, 14.708], [11.036, 12.85, 8.331], [6.516, 4.66, 7.618], [14.306, 10.631, 9.61], [6.643, 5.374, 13.443], [13.779, 0.92, 13.725], [10.272, 4.262, 6.73], [9.449, 9.555, 10.934], [9.453, 5.67, 12.93], [1.268, 1.874, 2.363], [4.299, 11.975, 3.512], [11.296, 7.361, 4.965], [10.963, 0.492, 12.32], [0.736, 9.192, 14.383], [13.781, 7.76, 11.601], [3.505, 1.292, 13.522], [2.968, 6.091, 7.38], [11.412, 10.223, 12.966], [9.288, 2.394, 0.97], [3.765, 12.05, 13.514], [7.56, 10.487, 8.216], [1.693, 14.051, 4.71], [12.997, 5.255, 12.556], [0.909, 0.792, 10.805], [9.543, 12.975, 5.353], [2.293, 6.772, 14.319], [14.188, 7.204, 5.438], [9.365, 10.416, 1.738], [13.215, 0.143, 9.636], [13.509, 11.419, 0.138], [2.909, 7.671, 4.253], [12.594, 1.029, 4.591], [10.556, 1.586, 7.429], [12.616, 3.026, 0.5], [5.593, 6.814, 1.673], [13.586, 12.011, 6.897], [12.205, 12.511, 4.294], [11.058, 13.605, 1.327], [2.132, 10.278, 7.372], [7.606, 7.272, 7.719], [3.721, 11.453, 9.385], [7.629, 10.164, 4.295], [12.115, 7.508, 0.549], [5.967, 12.568, 11.824], [13.637, 5.832, 7.828], [2.801, 14.765, 1.042], [7.604, 2.41, 4.736], [5.703, 5.739, 4.391], [8.42, 6.212, 1.818], [6.223, 8.469, 13.984], [0.124, 12.884, 12.901], [8.251, 13.212, 9.356], [3.466, 2.354, 6.262], [6.58, 10.822, 0.68], [0.165, 3.402, 7.038], [13.813, 3.561, 4.527], [3.615, 3.66, 3.871], [2.277, 14.591, 8.576], [8.434, 11.565, 12.786], [3.244, 7.866, 11.475], [1.332, 3.762, 10.375], [11.511, 5.509, 2.373], [6.459, 2.753, 1.014], [2.562, 10.467, 1.413], [1.047, 6.989, 9.73], [4.851, 14.677, 6.226], [5.392, 9.179, 9.766], [10.819, 9.421, 6.792], [11.451, 7.965, 9.101], [5.743, 11.506, 6.186]]}}, "structure_relaxed_by_dft": {"cubic_cell_side_angstrom": 15.132, "positions_angstrom": {"P": [[7.543, 1.167, 12.071], [7.095, 1.88, 8.713], [8.451, 3.156, 11.602], [5.155, 3.038, 11.315], [4.491, 5.53, 9.327], [3.805, 3.45, 9.594], [5.979, 1.138, 10.489], [9.296, 0.552, 10.835], [9.037, 2.412, 9.604], [5.79, 10.238, 2.952], [6.8, 4.569, 11.229]], "Sb": [[9.286, 14.98, 14.605], [14.793, 14.786, 6.919], [13.552, 0.445, 1.871], [1.814, 11.082, 12.337], [4.305, 8.813, 6.82], [8.508, 7.151, 5.438], [5.69, 0.874, 3.172], [7.863, 0.046, 6.999], [9.939, 5.735, 9.179], [0.244, 3.928, 0.418], [9.689, 7.88, 14.928], [13.231, 12.659, 11.741], [9.582, 0.127, 3.252]], "Te": [[12.701, 9.875, 2.257], [0.548, 6.199, 2.084], [7.371, 13.895, 2.11], [1.189, 9.683, 3.616], [0.103, 13.251, 2.516], [12.363, 3.981, 9.895], [4.223, 4.511, 0.413], [11.42, 12.763, 8.441], [6.579, 4.769, 8.048], [14.657, 10.688, 10.35], [7.195, 5.205, 13.798], [13.922, 1.094, 14.288], [9.995, 4.885, 6.437], [8.774, 9.528, 11.381], [9.994, 5.571, 13.162], [1.054, 2.11, 2.518], [4.338, 12.202, 3.423], [12.273, 7.957, 4.907], [11.24, 0.725, 12.62], [0.626, 9.588, 14.567], [13.727, 7.812, 11.582], [3.228, 2.241, 13.988], [2.942, 6.297, 7.528], [10.98, 9.863, 13.033], [9.138, 2.352, 0.845], [3.92, 12.639, 14.186], [7.927, 10.731, 8.568], [1.503, 14.439, 4.702], [13.156, 5.134, 12.329], [1.209, 0.891, 10.936], [9.887, 13.149, 5.241], [2.431, 6.693, 0.076], [14.697, 8.094, 6.176], [9.331, 10.492, 1.449], [12.992, 14.674, 9.658], [13.729, 11.492, 0.038], [3.3, 8.025, 4.248], [12.291, 1.271, 5.025], [10.999, 1.882, 7.445], [12.584, 3.484, 0.691], [6.191, 6.758, 2.051], [13.852, 11.999, 6.726], [12.53, 12.586, 4.208], [11.331, 13.675, 1.053], [2.267, 10.671, 7.372], [7.445, 7.452, 8.204], [3.765, 11.652, 9.551], [7.944, 10.684, 4.17], [12.542, 7.595, 0.414], [5.776, 13.074, 12.174], [13.835, 5.836, 7.906], [2.764, 0.474, 0.93], [7.851, 2.034, 4.752], [5.868, 5.868, 4.829], [8.999, 6.035, 2.325], [6.5, 7.915, 14.325], [0.471, 13.493, 13.119], [8.669, 13.408, 9.624], [3.833, 2.186, 6.5], [6.67, 10.769, 0.558], [0.237, 3.56, 7.111], [13.927, 3.53, 4.723], [4.096, 3.579, 4.163], [1.983, 14.731, 8.626], [8.139, 11.816, 12.96], [2.903, 7.968, 11.838], [1.434, 3.714, 10.455], [12.108, 5.709, 2.488], [6.393, 2.169, 0.692], [2.7, 10.855, 1.496], [0.874, 7.103, 9.914], [5.073, 14.692, 6.361], [4.881, 9.237, 10.34], [10.516, 9.323, 6.727], [11.658, 8.127, 9.061], [6.274, 11.568, 6.421]]}}, "run_times": ["melt and quench on a learned NEP in LAMMPS, and an anneal on PET-MAD-S 1.6, 6 runs (100 atoms): 860 to 1,432 s each on 4 vCPUs (AMD EPYC).", "r²SCAN+rVV10 relaxation in VASP, 6 runs (100 atoms): 1,136 to 4,174 s each on 16 vCPUs (AMD EPYC).", "a step, with no result, 4 runs: 126 to 144 s each on 16 vCPUs (AMD EPYC, Intel Xeon).", "r²SCAN+rVV10 elastic constants in VASP, 6 runs (100 atoms): 1,254 to 1,994 s each on 16 vCPUs (AMD EPYC, Intel Xeon).", "HSE06 levels in VASP, 4 runs (100 atoms): 228 to 272 s each on 16 vCPUs (AMD EPYC, Intel Xeon).", "r²SCAN optical spectrum in VASP, 4 runs (100 atoms): 625 to 1,184 s each on 16 vCPUs (AMD EPYC, Intel Xeon)."]}